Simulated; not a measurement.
{"formula": "CaCuO2", "space_group": "Cmmm", "property": "relaxed structure and formation energy", "method": {"name": "r²SCAN", "program": "dft", "known_error": "On oxides and halides in our tests, it missed measured formation enthalpies by 0.07 eV per atom and volumes by 1% on average. Its competing phases and elements may have used one too. Put on one zero, their energies agreed within 0.13 meV per atom in nine of ten, but about one magnetic run in fifty ended in another state."}, "notes": ["A learned potential took the relaxation's first steps, and DFT finished it. No distortion of lower symmetry was looked for, except any that an order of spins or orbitals brings, so the crystal may be unstable against one.", "The hull is built from a list of measured and predicted phases of these elements, in the same method. Most of those were relaxed by a learned potential and then loosely by DFT, which in a few left the potential's cell as it was.", "In our tests the cohesive energies of 22 transition metals missed by 0.4 eV per atom on average, and a compound carries its elements' errors in proportion.", "The states at the Fermi level are averaged over about 0.1 eV.", "A label such as Cu1 counts that element's sites, in the structure's order.", "The formation energy is relative to fcc Ca, fcc Cu and O₂ molecules.", "Without a U, r²SCAN can turn an insulating oxide or halide with moments into a metal.", "r²SCAN can give a metal moments that are too large, or that the real one lacks, and can choose the wrong order."], "values": {"formation_energy_eV_per_atom": -1.91, "energy_above_hull_meV_per_atom": 102, "cohesive_energy_eV_per_atom": 4.82, "band_gap_eV": 0.0, "states_at_fermi_level_per_eV_per_atom": 0.11, "unenhanced_sommerfeld_coefficient_mJ_per_K2_per_mol_of_atoms": 0.27, "density_g_per_cm3": 4.69, "volume_Å3_per_atom": 12.0, "magnetic_order": "antiferromagnetic", "kind_of_order_is_decided_in_this_method": true, "net_moment_μB_per_formula_unit": 0.0, "dimensions_of_bonding": 3, "is_polar": false, "nearest_neighbours_Å": {"Cu–O": 1.86, "Ca–O": 2.32}, "neighbours": {"Ca": "6 O (4 at 2.32 and 2 at 2.35 Å) [CaO₆ octahedron, angles 84 to 96°]", "Cu1": "6 O (2 at 1.86 and 4 at 2.61 Å, the nearest two 180° apart)", "Cu2": "6 O (4 at 1.99 and 2 at 2.77 Å) [CuO₄ square, angles 77 to 103°]", "O1": "4 Cu (2 at 1.99 and 2 at 2.61 Å, the nearest two 103° apart) and 2 Ca at 2.35 Å", "O2": "2 Cu at 1.86 and 2.77 Å and 4 Ca at 2.32 Å"}, "shortest_distances_of_other_pairs_Å": {"Ca–Ca": 3.11, "Cu–Cu": 3.11, "Ca–Cu": 3.25}, "lowest_mixture_of_other_formulas": [{"formula": "Ca2CuO3", "space_group": "Immm", "share_of_atoms": 0.6, "formation_energy_eV_per_atom": -2.418, "structure_is_from": "the Materials Project"}, {"formula": "CaCu3O4", "space_group": "Pm-3n", "share_of_atoms": 0.4, "formation_energy_eV_per_atom": -1.402, "structure_is_from": "the Materials Project"}], "energy_above_that_mixture_meV_per_atom": 102}, "measured": ["Measured on CaCuO2 (P4/mmm): band gap 1.5 eV."], "structure": {"cell": {"a": 6.677, "b": 9.257, "c": 3.106}, "sites": [["Ca", "4e", 0.25, 0.25, 0], ["Cu", "2c", 0.5, 0, 0.5], ["Cu", "2d", 0, 0, 0.5], ["O", "4g", 0.1856, 0, 0], ["O", "4j", 0, 0.2992, 0.5]], "relaxed_in": "r²SCAN", "before_relaxation": {"source": "a calculated one from the Materials Project", "space_group": "Cmmm", "cell": {"a": 6.757, "b": 9.368, "c": 3.146}, "sites": [["Ca", "4e", 0.25, 0.25, 0], ["Cu", "2c", 0.5, 0, 0.5], ["Cu", "2d", 0, 0, 0.5], ["O", "4g", 0.1792, 0, 0], ["O", "4j", 0, 0.2993, 0.5]]}}, "notes_on_the_results": {"notes": ["Through its 6 O, Ca shares edges with 4 Ca and 8 Cu, and corners with 6 Ca (Ca–O–Ca 157 to 159°). Through its 6 O, each Cu shares edges with 8 Ca and 4 Cu, and corners with 6 Cu (Cu–O–Cu 165 to 180°).", "Another structure of this formula, one from the Materials Project in space group P4/mmm, lies 94 meV per atom below the crystal. That structure has a formation energy of −2.004 eV per atom and 11.6 Å³ per atom, and is listed with 4 atoms in its primitive cell. On its own mesh of k-points, that structure's gap is 0.2 eV in r²SCAN (a full calculation may find another magnetic order, and a gap that differs by about 1 eV). The Materials Project or the COD lists a sample in that space group.", "It has no gap, as the valence and conduction bands overlap, by at least 0.39 eV."]}, "run_times": {"relaxation_and_ground_state": ["The learned potential PET-MAD, first guess at the structure, which DFT may not use (8 atoms): 11 s on 4 vCPUs (AMD EPYC).", "r²SCAN single point, 4 runs (spin-polarised): from 74 s (8 atoms, 96 k-points) to 2.7 min (16 atoms, 144 k-points, light settings) on 4 vCPUs (AMD EPYC), summing to 8.1 min.", "r²SCAN relaxation, 2 runs (spin-polarised): 11 s (8 atoms, 384 k-points, 6 steps) and 24 s (16 atoms, 192 k-points, 5 steps) on 16 vCPUs (AMD EPYC).", "r²SCAN single point, 9 runs (light settings): from 9 s (8 atoms, 288 k-points) to 21 s (16 atoms, 144 k-points, spin-polarised) on 4 vCPUs (AMD EPYC), summing to 2.4 min.", "r²SCAN single point, 7 runs (spin-polarised): from 13 s (8 atoms, 936 k-points) to 26 s (16 atoms, 162 k-points, light settings) on 16 vCPUs (AMD EPYC), summing to 2.2 min.", "r²SCAN single point with band energies, 5 runs (16 atoms, 480 k-points, spin-polarised): from 19 s (bands at 17 k-points) to 40 s (bands at 323 k-points) on 16 vCPUs (AMD EPYC), summing to 2.6 min.", "Together these used 2.2 vCPU-hours."]}}